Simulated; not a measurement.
{"formula": "Y2PtAs2", "space_group": "P6_3mc", "property": "electric field gradients and quadrupole couplings", "method": {"name": "r²SCAN", "program": "dft", "known_error": "In our tests on 74 crystals, 83 quadrupole couplings of various elements lay typically 10% from the measured ones, and within 25% four times in five, though small ones can be far off."}, "notes": ["The gradients are for atoms at rest. Vzz is the tensor's principal value of largest size. A coupling is the size of eQVzz/h, for the isotope's tabulated quadrupole moment Q (Stone, IAEA, INDC(NDS)-0833, 2021). A site's number counts its element's sites in the structure's order.", "Spin–orbit coupling is left out, which can move the gradients at and beside Pt. In our tests it moved some heavy elements' by next to nothing, and Bi's in Bi₂Se₃ by over half."], "caution": "Some of these results are doubtful; see the notes after them.", "values": {"sites": {"Y1": {"Vzz_1e21_V_per_m2": -0.23, "asymmetry": 0.0}, "Y2": {"Vzz_1e21_V_per_m2": 0.26, "asymmetry": 0.0}, "Pt": {"Vzz_1e21_V_per_m2": null}, "As1": {"Vzz_1e21_V_per_m2": 1.92, "asymmetry": 0.0, "Vzz_axis": "along c", "isotope": "75As", "quadrupole_coupling_size_MHz": 14.5, "highest_NQR_line_MHz": 7.23}, "As2": {"Vzz_1e21_V_per_m2": -9.9, "asymmetry": 0.0, "Vzz_axis": "along c", "isotope": "75As", "quadrupole_coupling_size_MHz": 74.5, "highest_NQR_line_MHz": 37.2}}}, "structure": {"cell": {"a": 4.238, "c": 14.278}, "sites": [["Y", "2b", "1/3", "2/3", 0], ["Y", "2b", "1/3", "2/3", 0.2686], ["Pt", "2a", 0, 0, 0.1251], ["As", "2a", 0, 0, 0.385], ["As", "2b", "1/3", "2/3", 0.6422]], "relaxed_in": "r²SCAN", "starting_structure": "a calculated one, made by putting other elements into a structure from the Materials Project or the Crystallography Open Database and relaxing it with the learned potential PET-OMat"}, "ground_state": {"method": "r²SCAN", "program": "dft", "energy_above_hull_meV_per_atom": 32, "magnetic_order": "none"}, "notes_on_the_results": {"notes": ["In 10²¹ V/m², Vzz comes out as +31.8 (asymmetry 0.00) at Pt. That isn't given as a value, since it's what is left of large parts that cancel, on which our codes have disagreed.", "By Löwdin's projections, As1's p orbital along the axis of Vzz holds 1.35 electrons, and the two across it 1.38 each on average; As2's p orbital along the axis of Vzz holds 1.42 electrons, and the two across it 1.25 each on average. These counts move charge from anions to cations, so they compare only between sites with like neighbours, and to about 0.03 electron. In our tests an imbalance of under 0.2 electron followed the gradient poorly.", "At Y1 and Y2, a coarser mesh of k-points may change the gradient by up to a quarter, or by 0.04 × 10²¹ V/m² where it is small."]}, "run_times": {"this_property": ["r²SCAN single point with electric field gradients (10 atoms, 2,166 k-points): 22 s on 16 vCPUs (AMD EPYC).", "r²SCAN single point with electric field gradients (10 atoms, 1,125 k-points): 44 s on 4 vCPUs (AMD EPYC).", "r²SCAN single point (10 atoms, 576 k-points): 52 s on 4 vCPUs (AMD EPYC).", "Together these used 12 vCPU-minutes."]}}